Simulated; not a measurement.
{"formula": "LiGd2RuO6", "space_group": "P2_1/c", "property": "Mössbauer parameters", "of": {"nucleus": "99Ru"}, "method": {"name": "r²SCAN", "program": "dft", "known_error": "In our tests its isomer shifts missed 11 measured ones by 0.06 mm/s on average, of a range of 1.9."}, "notes": ["The parameters are for atoms at rest. Velocities are for the γ ray of 89.4 keV. The coupling is eQVzz, for the excited level's tabulated quadrupole moment Q of +231 mb (Stone, IAEA, INDC(NDS)-0833, 2021).", "The hyperfine field rests on the calculated magnetic order, leaves out its orbital and dipolar parts, which can be as large, and isn't given as a value. In our tests on two oxides, with parallel spins, it was 0.9 and 2.9 times the measured one.", "The isomer shift is against Ru metal, from the density at the nucleus by a straight line that is fitted to the measured shifts of 11 sites. Four of those are complex ions, which we calculated in salts of our own choice. We haven't compared this nucleus's calculated couplings with measured ones.", "Spin–orbit coupling is left out, which can move the gradients at and beside Gd. In our tests it moved some heavy elements' by next to nothing, and Bi's in Bi₂Se₃ by over half.", "The gradients are those of the magnetic state, whose order, uneven filling of the orbitals or slight distortion can give a site a gradient or an asymmetry that the structure's symmetry forbids.", "The gradient at Ru depends on how its open d shell is filled, which spin–orbit coupling, left out here, can change. In our tests on four salts of Fe with nearly degenerate d orbitals, the splittings were mostly 1.6 to 3 times too large.", "The remaining notes are on the crystal's structure and ground state.", "r²SCAN can choose the wrong magnetic order, or give one to a crystal that really has none."], "caution": "The crystal's structure or ground state is in some doubt; see the notes after the results.", "values": {"sites": {"Ru": {"isomer_shift_mm_per_s": 0.09, "quadrupole_coupling_mm_per_s": 0.14, "Vzz_1e21_V_per_m2": 1.86, "asymmetry": 0.44, "Vzz_axis": "at 73° to its shortest bond (to O)", "contact_hyperfine_field_T": null}}}, "structure": {"cell": {"a": 5.321, "b": 5.72, "c": 9.21, "beta": 124.69}, "sites": [["Li", "2a", 0, 0, 0], ["Gd", "4e", 0.2296, 0.0769, 0.7488], ["Ru", "2d", 0.5, 0, 0.5], ["O", "4e", 0.1478, 0.1812, 0.4488], ["O", "4e", 0.2668, 0.7083, 0.442], ["O", "4e", 0.3646, 0.0365, 0.2555]], "relaxed_in": "r²SCAN", "starting_structure": "a calculated one from the Materials Project"}, "ground_state": {"method": "r²SCAN", "program": "dft", "energy_above_hull_meV_per_atom": 0, "magnetic_order": "antiferromagnetic"}, "notes_on_the_results": {"notes": ["At Ru the calculation gives a contact hyperfine field of size 48.4 T.", "By Löwdin's projections, Ru's d orbitals hold 5.99 electrons, and dxy + dx²−y² − (dxz + dyz)/2 − dz² is 0.00, with z along the axis of Vzz. These counts move charge from anions to cations, so they compare only between sites with like neighbours, and to about 0.03 electron. A positive imbalance makes Vzz more positive, but uneven p orbitals, which aren't counted, often outweigh it.", "The remaining notes are on the crystal's structure and ground state.", "Without a U, the gap in r²SCAN of a compound with moments on an open d shell can be several times too narrow.", "The ground state leaves out spin–orbit coupling, which is strong on Ru, and can change or remove the moments, and with them the order and any gap."]}, "run_times": {"this_property": ["r²SCAN single point with electric field gradients (40 atoms, 96 k-points, spin-polarised): 86 s on 16 vCPUs (Intel Xeon).", "r²SCAN single point (40 atoms, 96 k-points, spin-polarised): 2.1 min on 16 vCPUs (Intel Xeon).", "Together these used 57 vCPU-minutes."]}}